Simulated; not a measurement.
{"formula": "Sc2Pt4InSi", "space_group": "Amm2", "property": "relaxed structure and formation energy", "method": {"name": "r²SCAN", "program": "our DFT code", "known_error": "On alloys and other crystals with few anions or none in our tests, it missed measured formation enthalpies by 0.05 eV per atom and volumes by 1.5% on average. Its competing phases and elements may have used any of our builds. Put on one zero, their energies agreed within 0.13 meV per atom in nine of ten, but about one magnetic run in fifty ended in another state."}, "notes": ["A learned potential took the relaxation's first steps, and DFT finished it. No distortion of lower symmetry was looked for, except any that an order of spins or orbitals brings, so the crystal may be unstable against one.", "The values with spin–orbit coupling rest on a further run, with no atom moved. All the others leave it out. In our tests on six compounds, our DFT code and VASP differed by 0.01 eV per atom on average in the coupling's effect on the formation energy.", "The hull is built from a list of measured and predicted phases of these elements, in the same method. Most of those were relaxed by a learned potential and then loosely by DFT, which in a few left the potential's cell as it was.", "In our tests the cohesive energies of 22 transition metals missed by 0.4 eV per atom on average, and a compound carries its elements' errors in proportion.", "The states at the Fermi level are averaged over about 0.1 eV.", "A label such as Sc1 counts that element's sites, in the structure's order.", "The formation energy is relative to hcp Sc (ferromagnetic in r²SCAN, unlike the real metal; the moments lower that metal by about 40 meV per Sc atom), fcc Pt, tetragonal In and diamond Si.", "Our list of phases has no other structure of this formula, so none was compared."], "structure": {"cell": {"a": 7.337, "b": 3.449, "c": 10.834}, "sites": [["Sc", "2a", 0, 0, 0], ["Sc", "2b", 0.5, 0, 0.061], ["Pt", "4c", 0.2243, 0, 0.6515], ["Pt", "4c", 0.3114, 0, 0.3972], ["In", "2a", 0, 0, 0.2721], ["Si", "2b", 0.5, 0, 0.7878]], "relaxed_in": "r²SCAN", "before_relaxation": {"source": "a calculated one from the Open Quantum Materials Database", "space_group": "Amm2", "cell": {"a": 7.402, "b": 3.471, "c": 10.867}, "sites": [["Sc", "2a", 0, 0, 0], ["Sc", "2b", 0.5, 0, 0.0644], ["Pt", "4c", 0.2253, 0, 0.6526], ["Pt", "4c", 0.311, 0, 0.3995], ["In", "2a", 0, 0, 0.273], ["Si", "2b", 0.5, 0, 0.7903]]}}, "values": {"formation_energy_eV_per_atom": -1.033, "energy_above_hull_meV_per_atom": 104, "cohesive_energy_eV_per_atom": 5.76, "band_gap_eV": 0.0, "states_at_fermi_level_per_eV_per_atom": 0.24, "unenhanced_sommerfeld_coefficient_mJ_per_K2_per_mol_of_atoms": 0.57, "density_g_per_cm3": 12.27, "volume_Å3_per_atom": 17.14, "magnetic_order": "none", "formation_energy_with_spin_orbit_eV_per_atom": -1.005, "band_gap_with_spin_orbit_eV": 0.0, "states_at_fermi_level_with_spin_orbit_per_eV_per_atom": 0.24, "dimensions_of_bonding": 3, "is_polar": true, "nearest_neighbours_Å": {"Pt–Si": 2.5, "Pt–In": 2.66, "Sc–Pt": 2.83}, "neighbours": {"Sc1": "8 Pt (4 at 2.89 and 4 at 3.07 Å), 3 In (1 at 2.95 and 2 at 3.01 Å) and 2 Sc at 3.45 Å", "Sc2": "8 Pt (4 at 2.83 and 4 at 2.84 Å), 3 Si (1 at 2.96 and 2 at 3.00 Å) and 2 Sc at 3.45 Å", "Pt1": "1 Si at 2.50 Å, 2 In at 2.72 Å, 4 Pt (1 at 2.83, 2 at 3.24 and 1 at 3.29 Å) and 4 Sc (2 at 2.83 and 2 at 2.89 Å)", "Pt2": "2 Si at 2.51 Å, 1 In at 2.66 Å, 4 Pt (1 at 2.77, 1 at 2.83 and 2 at 3.24 Å) and 4 Sc (2 at 2.84 and 2 at 3.07 Å)", "In": "6 Pt (2 at 2.66 and 4 at 2.72 Å) and 3 Sc (1 at 2.95 and 2 at 3.01 Å)", "Si": "6 Pt (2 at 2.50 and 4 at 2.51 Å) and 3 Sc (1 at 2.96 and 2 at 3.00 Å)"}, "shortest_distances_of_other_pairs_Å": {"In–In": 3.45, "Si–Si": 3.45}, "lowest_mixture_of_other_formulas": [{"formula": "Sc4Pt7Si2", "space_group": "Pbam", "share_of_atoms": 0.812, "formation_energy_eV_per_atom": -1.259, "structure_is_from": "the Materials Project"}, {"formula": "PtIn2", "space_group": "Fm-3m", "share_of_atoms": 0.188, "formation_energy_eV_per_atom": -0.608, "structure_is_from": "the Materials Project"}], "energy_above_that_mixture_meV_per_atom": 104}, "notes_on_the_results": {"notes": ["No lower state came from starting with parallel spins."]}, "run_times": {"relaxation_and_ground_state": ["The learned potential PET-MAD, first guess at the structure, which DFT may not use (8 atoms): 12 s on 4 vCPUs (AMD EPYC).", "Our DFT code, r²SCAN single point, 5 runs (8 atoms): from 12 s (240 k-points, light settings) to 39 s (750 k-points) on 4 vCPUs (Intel Xeon), summing to 2.0 min.", "Our DFT code, r²SCAN relaxation, 2 runs (8 atoms): 11 s (288 k-points, 7 steps) and 19 s (750 k-points, 5 steps) on 16 vCPUs (AMD EPYC).", "Our DFT code, r²SCAN single point with band energies (8 atoms, 324 k-points, bands at 301 k-points): 13 s on 16 vCPUs (AMD EPYC).", "Our DFT code, r²SCAN single point with density of states (8 atoms, 144 k-points, 1,152-point k-mesh for the density of states): 46 s on 4 vCPUs (Intel Xeon).", "Our DFT code, r²SCAN+SOC single point with density of states (8 atoms, 144 k-points, 1,152-point k-mesh for the density of states): 46 s on 16 vCPUs (Intel Xeon).", "Together these used 36 vCPU-minutes."]}}